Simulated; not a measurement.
{"formula": "Ti3O5", "space_group": "Cmcm", "property": "lattice thermal conductivity", "of": {"temperature_K": 300}, "method": {"name": "harmonic phonons by finite displacements in r²SCAN+U", "program": "Our DFT code for the forces and phonopy 4.13 for the interpolation, with our own scripts for the force constants and sums", "known_error": "In our tests of r²SCAN, 11 of 136 crystals with a measured structure had an imaginary mode, and in 7 crystals whose lowest mode was at 20i to 73i cm⁻¹, VASP's lay within 9 cm⁻¹ of it."}, "notes": ["Its magnetic state has less symmetry than its space group, as has any distortion that comes with it, which can split modes, and where it makes two kinds of one named point, the softer is listed.", "Wavevectors q are in the reciprocal axes of the conventional cell.", "The remaining notes are on the crystal's structure and ground state.", "r²SCAN+U can choose the wrong magnetic order, or give one to a crystal that really has none.", "A U can give moments to a compound with one d electron that really has none, as it does the metal SrVO₃, and VO₂, whose ions really pair."], "caution": "Some of these results are doubtful; see the notes after them.", "values": {"conductivity_W_per_m_K": null}, "structure": {"cell": {"a": 3.76, "b": 9.893, "c": 10.068}, "sites": [["Ti", "4c", 0, 0.2018, 0.25], ["Ti", "8f", 0, 0.1275, 0.5601], ["O", "4c", 0, 0.7815, 0.25], ["O", "8f", 0, 0.0531, 0.1209], ["O", "8f", 0, 0.3188, 0.065]], "relaxed_in": "r²SCAN+U (U = 1.4 eV on Ti)", "starting_structure": "a calculated one from the Materials Project"}, "ground_state": {"method": "r²SCAN+U", "program": "our DFT code", "energy_above_hull_meV_per_atom": 11, "magnetic_order": "antiferromagnetic"}, "notes_on_the_results": {"notes": ["No conductivity was calculated, since the Boltzmann equation needs every phonon to be real.", "There are imaginary modes at 8 of the 8 wavevectors that were calculated. The lowest calculated mode is 772i cm⁻¹ at q = (1/2, 1/2, 0). It has 91% of its kinetic energy on O. O moves furthest. So the crystal, as calculated, would distort at 0 K.", "With a Hubbard U, so large an imaginary mode probably means that the electrons' calculated state is itself unstable, or nearly so, to an order of charges or orbitals that its cell or symmetry leaves out. It then doesn't show that the real crystal distorts. So none of its frequencies counts as a value.", "The remaining notes are on the crystal's structure and ground state.", "The crystal lies 11 meV per atom above another structure of this formula, one from our own calculations in space group Cmc2_1."]}, "run_times": {"this_property": ["Our DFT code, r²SCAN+U single point, 114 runs (spin-polarised): from 2.3 min (32 atoms, 160 k-points) to 9.2 min (64 atoms, 80 k-points) on 16 vCPUs (AMD EPYC), summing to 7.8 h.", "Our DFT code, PBEsol+U single point, 2 runs (32 atoms, 36 k-points, spin-polarised): 22 to 35 s each on 4 vCPUs (AMD EPYC).", "Our DFT code, PBEsol+U single point, 3 runs (32 atoms, spin-polarised): from 16 s (36 k-points) to 39 s (108 k-points) on 16 vCPUs (AMD EPYC), summing to 75 s.", "Our DFT code, PBEsol+U search for the lowest filling of the orbitals, 2 runs (32 atoms, 6 k-points, spin-polarised, light settings): 74 s to 2.1 min each on 4 vCPUs (AMD EPYC).", "Our DFT code, PBEsol+U relaxation, 2 runs (32 atoms, 36 k-points, spin-polarised): 25 s (2 steps) and 57 s (9 steps) on 16 vCPUs (AMD EPYC).", "Our DFT code, PBEsol+U single point with band energies, 2 runs (32 atoms, 108 k-points, spin-polarised): 35 s (bands at 15 k-points) and 63 s (bands at 77 k-points) on 16 vCPUs (AMD EPYC).", "Our DFT code, PBEsol+U DFPT permittivity and Born charges with their ground state (32 atoms, 40 k-points, 48-point k-mesh for the field's response in a reduced basis, spin-polarised): 7.7 min on 16 vCPUs (AMD EPYC).", "phonopy, phonon spectrum and thermal properties from given force constants (16 atoms): 4 s on 4 vCPUs (AMD EPYC).", "phonopy, phonon density of states from given force constants (16 atoms): 2 s on 4 vCPUs (AMD EPYC).", "Together these used 128 vCPU-hours."]}}